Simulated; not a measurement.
{"formula": "TlHg2PaCl6", "space_group": "Fm-3m", "property": "orbital make-up of the electronic states", "method": {"name": "r²SCAN+rVV10, with Löwdin's projections of the states", "program": "our DFT code", "known_error": "In our tests on 61 crystals, our DFT code and VASP agreed within 0.05 eV on a centre and 1 point on a share nine times in ten, but another choice of orbitals often changes a share by 10 to 60% of itself, and typically moves a centre by 0.1 eV, or by 0.3 for an early metal's d and 0.7 for a metal's p."}, "notes": ["Our DFT code projects the states on free atoms' orbitals, made orthogonal by Löwdin's method, and our own script averages over energy, so counts and shares are approximate.", "A shell's centre is the mean energy of the middle 80% of its filled states, over all its element's atoms, and its marks are the means around their 10% and 90% points. Its count includes its share of the bonds, so a formally empty shell has one too.", "Energies are from the valence-band top, and states are counted down to −12 eV, or −17 for Tl 6s, Tl 6p, Hg 5d, Pa 6d and Cl 3p. A shell may have gaps between its marks, so its centre is a mean and needn't be a level. Weight in a distant band can pull a mark far out, and the centre too.", "In reality the 5f states of Pa are much changed by spin–orbit coupling and by correlation, which are left out, so their figures are only a rough guide.", "The shares of the highest filled and the lowest empty state are means over any states that are degenerate with them. Those within 0.3 eV can differ, since a flatter band nearby can outweigh that state.", "The d shell of Pa is wide enough to take in part of the neighbours' states, so its weight in the filled states can be too high.", "These states are calculated without spin–orbit coupling, which would split Hg 5d and Tl 6p.", "The remaining notes are on the crystal's structure and ground state.", "Few compounds of Pa have been made, so a missing competing phase is likelier than usual.", "Where empty 5f levels set the gap, that in r²SCAN+rVV10 can be far narrower than a hybrid functional's, and we haven't tested it against measurement.", "With spin–orbit coupling a gap in r²SCAN+rVV10 is usually too narrow, so it needn't be nearer the real one than the gap without."], "caution": "Some of these results are doubtful; see the notes after them.", "values": {"filled_shells": {"Tl 6s": {"electrons_per_atom": 1.9, "centre_eV": -3.57, "lower_mark_eV": -5.3, "upper_mark_eV": -1.3}, "Tl 6p": {"electrons_per_atom": 0.7, "centre_eV": null, "lower_mark_eV": null, "upper_mark_eV": -2.2}, "Hg 5d": {"electrons_per_atom": 10.0, "centre_eV": -3.63, "lower_mark_eV": -3.7, "upper_mark_eV": -3.5}, "Pa 6d": {"electrons_per_atom": 2.5, "centre_eV": null, "lower_mark_eV": null, "upper_mark_eV": -3.1}, "Pa 5f": {"electrons_per_atom": 1.6, "centre_eV": -2.47, "lower_mark_eV": -3.0, "upper_mark_eV": -1.5}, "Cl 3p": {"electrons_per_atom": 5.2, "centre_eV": -2.67, "lower_mark_eV": -4.0, "upper_mark_eV": -1.7}}, "shares_within_0.3_eV_of_the_valence_band_top_percent": {"Cl 3p": 7, "Pa 5f": 1, "Tl 6p": 1, "the rest": 91}, "shares_within_0.3_eV_of_the_conduction_band_bottom_percent": {"Pa 5f": 94, "Cl 3p": 4, "Tl 6p": 1, "the rest": 1}, "shares_of_the_highest_filled_state_percent": {"Cl 3p": 12, "Pa 5f": 2, "Tl 6p": 2, "the rest": 84}, "shares_of_the_lowest_empty_state_percent": {"Pa 5f": 100}}, "structure": {"cell": {"a": 11.283}, "sites": [["Tl", "4a", 0, 0, 0], ["Hg", "8c", 0.25, 0.25, 0.25], ["Pa", "4b", 0.5, 0.5, 0.5], ["Cl", "24e", 0.2743, 0, 0]], "relaxed_in": "r²SCAN+rVV10", "starting_structure": "a calculated one from the Alexandria database"}, "ground_state": {"method": "r²SCAN+rVV10", "program": "our DFT code", "energy_above_hull_meV_per_atom": 107, "magnetic_order": "none"}, "notes_on_the_results": {"notes": ["Part of Tl 6p lies far down, among the s bands, which pull its lower mark down to −14.7 eV, and can pull its centre too, which comes out at −5.55 eV, so neither is given as a value.", "Part of Pa 6d lies far down, among the s bands, which pull its lower mark down to −15.1 eV, and can pull its centre too, which comes out at −5.71 eV, so neither is given as a value.", "The rest of the states lies in shells that aren't named, such as most elements' outer s, or in no orbital, as between the atoms. At the valence-band top it is so large that the named shells are a poor description. Most metals' empty p shells aren't projected on, so their neighbours' counts and shares take in part of that weight."]}, "run_times": {"this_property": ["Our DFT code, r²SCAN+rVV10 single point with density of states (10 atoms, 4×4×4 k-mesh, 9×9×9 k-mesh for the density of states): 28 s on 16 vCPUs (Intel Xeon)."]}}